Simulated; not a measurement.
{"formula": "Ba2NiRh", "space_group": "R3m", "property": "magnetic moments under pressure", "method": {"name": "r²SCAN+rVV10, from cells of slightly less and more volume with the shape and atoms relaxed, at 0 K", "program": "dft", "known_error": "In our tests of r²SCAN on three strongly magnetic metals, the net moment's fall with pressure was within 12% of the measured one in two of them, but three times too small in YFe₂, and in 29 crystals whose d ln m/d ln V was 1 or more, another meta-GGA found no magnetic order in half, and typically differed by a factor of two in the rest."}, "notes": ["Its molecules, chains or layers are only weakly bound to one another, so the modulus, and any slope per GPa, is rough."], "caution": "Some of these results are doubtful; see the notes after them.", "values": {"log_moment_slope_with_log_volume": -1.21, "hydrostatic_bulk_modulus_GPa": 17.7}, "structure": {"cell": {"a": 4.261, "c": 25.181}, "sites": [["Ba", "3a", 0, 0, 0], ["Ba", "3a", 0, 0, 0.1621], ["Ni", "3a", 0, 0, 0.4142], ["Rh", "3a", 0, 0, 0.7478]], "relaxed_in": "r²SCAN+rVV10", "starting_structure": "a calculated one from the Open Quantum Materials Database"}, "ground_state": {"method": "r²SCAN+rVV10", "program": "dft", "energy_above_hull_meV_per_atom": 0, "magnetic_order": "ferromagnetic", "kind_of_order_is_decided_in_this_method": false}, "notes_on_the_results": {"notes": ["With 2% less and more volume (steps of 0.02 in ln V), and the shape and atoms relaxed, in the same magnetic order, the pressure changes by +0.36 and −0.34 GPa, which is a bulk modulus of 17.7 GPa. Each 1% of volume changes a by 0.15% and c by 0.70%.", "The integral of the spin density's size, which is 0.19 μB per atom, changes by +2.28% when squeezed and by −2.54% when stretched, so d ln m/d ln V is −1.21. The net moment changes by +0.016 and −0.016 μB per formula unit.", "In this method a strain lowers the structure's energy, so it is mechanically unstable, and these results are for it with its symmetry kept.", "The remaining notes are on the crystal's structure and ground state.", "The magnetic order is undecided, since a rougher run with opposed spins, which are slight within the atomic spheres, ended near or below parallel spins and wasn't followed up. DFT often gives a metal weak moments that the real one lacks, so this one's may not be real."]}, "run_times": {"this_property": ["r²SCAN+rVV10 relaxation in a fixed cell, 5 runs (4 atoms, 2,048 k-points, spin-polarised): from 34 s (1 step) to 88 s (3 steps) on 16 vCPUs (AMD EPYC), summing to 4.2 min."]}}